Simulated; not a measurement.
{"formula": "BaCa2VF8", "space_group": "P2/m", "property": "electric field gradients and quadrupole couplings", "method": {"name": "r²SCAN+U (U = 1 eV on V)", "program": "dft", "known_error": "In our tests on 74 crystals, none a known magnet or with a U, 83 quadrupole couplings lay typically 10% from the measured ones, but small ones can be far off, and in four salts with nearly degenerate d orbitals Fe's Mössbauer splittings were mostly 1.6 to 3 times too large."}, "notes": ["The gradients are for atoms at rest. Vzz is the tensor's principal value of largest size. A coupling is the size of eQVzz/h, for the isotope's tabulated quadrupole moment Q (Stone, IAEA, INDC(NDS)-0833, 2021). A site's number counts its element's sites in the structure's order.", "The gradients are those of the magnetic state, whose order, uneven filling of the orbitals or slight distortion can give a site a gradient or an asymmetry that the structure's symmetry forbids. Where it makes a site's atoms differ, the largest is given. An NQR line leaves out the hyperfine field of that order, which would split it.", "The remaining notes are on the crystal's structure and ground state.", "In our tests on five chlorides and bromides, the gap in r²SCAN with a U was up to 1.5 eV too narrow. We have tested no fluoride, whose gap may be several eV too narrow.", "r²SCAN+U can choose the wrong magnetic order, or give one to a crystal that really has none."], "caution": "The crystal's structure or ground state is in some doubt; see the notes after the results.", "values": {"sites": {"Ba": {"Vzz_1e21_V_per_m2": 2.26, "asymmetry": 0.43, "isotope": "137Ba", "quadrupole_coupling_size_MHz": 12.9, "highest_NQR_line_MHz": 6.64}, "Ca": {"Vzz_1e21_V_per_m2": 2.5, "asymmetry": 0.42, "isotope": "43Ca", "quadrupole_coupling_size_MHz": 2.47, "highest_NQR_line_MHz": 0.519}, "V": {"Vzz_1e21_V_per_m2": -1.15, "asymmetry": 0.12, "Vzz_axis": "at 22° to its shortest bond (to F)", "isotope": "51V", "quadrupole_coupling_size_MHz": 1.44, "highest_NQR_line_MHz": 0.308}, "F1": {"Vzz_1e21_V_per_m2": 2.22, "asymmetry": 0.6}, "F2": {"Vzz_1e21_V_per_m2": 4.15, "asymmetry": 0.59}, "F3": {"Vzz_1e21_V_per_m2": 3.43, "asymmetry": 0.75}}}, "structure": {"cell": {"a": 4.169, "b": 7.606, "c": 5.529, "beta": 94.06}, "sites": [["Ba", "1a", 0, 0, 0], ["Ca", "2l", 0.5, 0.269, 0.5], ["V", "1b", 0, 0.5, 0], ["F", "2m", 0.5118, 0, 0.2765], ["F", "2n", 0.4245, 0.5, 0.2393], ["F", "4o", 0.0496, 0.2866, 0.745]], "relaxed_in": "r²SCAN+U (U = 1 eV on V)", "starting_structure": "a calculated one from the Alexandria database"}, "ground_state": {"method": "r²SCAN+U", "program": "dft", "energy_above_hull_meV_per_atom": 100, "magnetic_order": "ferromagnetic", "kind_of_order_is_decided_in_this_method": false}, "notes_on_the_results": {"notes": ["By Löwdin's projections, V's d orbitals hold 3.42 electrons, and dxy + dx²−y² − (dxz + dyz)/2 − dz² is +0.17, with z along the axis of Vzz. These counts move charge from anions to cations, so they compare only between sites with like neighbours, and to about 0.03 electron. A positive imbalance makes Vzz more positive, but uneven p orbitals, which aren't counted, often outweigh it.", "The remaining notes are on the crystal's structure and ground state.", "The magnetic order is undecided, since the lowest states are too close to rank with confidence.", "The gap depends on the order: in r²SCAN+U and on the same k-points, another state, with opposed spins and no net moment, has a gap that is 0.06 eV wider."]}, "run_times": {"this_property": ["r²SCAN+U single point with electric field gradients (12 atoms, 216 k-points, spin-polarised): 19 s on 16 vCPUs (AMD EPYC).", "r²SCAN+U single point (12 atoms, 216 k-points, spin-polarised): 19 s on 16 vCPUs (AMD EPYC).", "Together these used 10 vCPU-minutes."]}}